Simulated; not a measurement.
{"material": "amorphous SiO₂/largely crystalline HfO₂ with an oxide layer of B, at 3.6×10¹⁴ cations/cm²", "family": "thinner and thicker dipole layers between amorphous silica and largely crystalline hafnia", "design": {"dopant": "B", "codopant": null, "share": 50, "cations": 4}, "added_cations_1e14_per_cm2": {"B": 3.63}, "method": "Learned potentials made this structure. NEP89 quenched the two films, and PET-MAD relaxed them, and then, with every mass set to 25 u, melted the middle of the stack at 5000 K, held it at 3200 K for 4.5 ps, cooled it to 1400 K in 9 ps and then to 100 K, and relaxed it. r²SCAN at 500 eV (PAW, Γ point, dipole correction) then relaxed it for up to 12 steps, towards 0.12 eV/Å. Atoms tagged 0 stayed where the potentials put them, and those tagged 2 moved as one body. The undoped stacks' and crystalline oxides' values were calculated beforehand in the DFT code, with the same PAW files. A threshold shift is the vacuum step of a blank, which is the same stack with a layer of HfO₂, less this stack's. The blank's layer has as many cations as this one. What HSE06 adds to the blank is taken from a blank with eight. No cell was tested for whether bonds still join the silica to the hafnia.", "check_against_measurements": "At this dose the method failed its check. With La, Al and Y, mean shifts from the blank were 0.165 V off, where predicting no shift gives 0.166, though the three came out in the measured order. From the stack with no layer, which wasn't the check's zero, they were 0.05 V off. The measured values were interpolated or scaled from other doses, and the other elements and quantities are unchecked at this one. No measured shift was compared for B.", "limits": "There is no silicon channel, gate metal or fixed charge, and the layer was put at the interface by hand. The potentials have no explicit long-range electrostatics. PET-MAD's energies favour large dipoles more than r²SCAN's do, so it probably exaggerates differences between layers. The slab's free faces can set its gap. The melt's height is fixed by an assumed volume for each oxide, which the added thickness mostly repeats.", "note": "This is one small glass. Its step scatters from glass to glass by 0.6 to 1.2 V, depending on the layer, so only the mean of many is a prediction. A state's shares are as the DFT code divides it among the atoms, and another division would give other shares.", "zero_of_the_shifts": "The blank only adds HfO₂ to HfO₂, which should shift nothing, yet its vacuum step lies 0.21 ± 0.05 V from that of the stack with no layer, for an unknown cause. So the zero of these shifts is unsure by about that much, and those from the blank were mostly more negative than the measured ones. This layer's mean shift is negative from the blank and positive from the stack with no layer, so the calculation doesn't show which way it moves a threshold.", "threshold_shift_of_all_cells_V": {"mean": -0.098, "standard_error": 0.08, "cells": 127, "mean_from_the_stack_with_no_layer": 0.111}, "r2SCAN": {"vacuum_step_hafnia_less_silica_eV": -1.748, "slab_gap_eV": 4.222, "highest_filled_state_shares": {"O": 0.95, "Si": 0.02, "Hf": 0.03, "B": 0.01}, "lowest_empty_state_shares": {"O": 0.39, "Si": 0.0, "Hf": 0.61, "B": 0.0}, "threshold_shift_V": -0.044, "largest_force_left_eV_per_angstrom": 0.112, "dopants": {"B": {"effective_coordination_number": 2.95, "oxygen_bond_angstrom": 1.366, "share_of_its_oxygens_on_Si": 0.3, "share_of_its_oxygens_on_Hf": 0.6}}, "Si_O_Si_bridges": 44, "oxygens_on_one_Si": 8, "O_O_bonds": 0}, "structure_from_the_learned_potentials": {"cell_angstrom": [10.5, 10.5, 28.0], "elements": "O Si O O O O O O O O O O O Si Si Si O O Si Si O O O O Si Si O Si Si O Si O Si O O O O Si O Si Si O O O Si O O O O O Si O O O O O O O Si O Si O Si O O Si Si Si Si O O O O Hf O O O Hf O O O Hf O O Hf O O Hf Hf O O Hf O O O O Hf O O O O Hf Hf O Hf O Hf Hf O Hf O O O Hf O O Hf O O Hf O O O Hf Hf O Hf O O O O Hf Hf O O Hf O O O O O Hf O O B B B O B O O O O O", "tags": "1001100011101111001100100000111001101100011111010110100111100001110011001211212221112211222111111221212222212112122211212211211122122112211122211111111111", "positions_angstrom": [[7.198, 9.222, 11.87], [8.002, 7.991, 6.282], [7.133, 3.147, 7.653], [7.904, 6.542, 9.71], [8.723, 5.358, 13.752], [8.863, 3.274, 5.745], [6.727, 7.056, 5.895], [1.797, 2.548, 8.732], [9.136, 7.671, 12.628], [0.087, 7.01, 14.592], [1.364, 6.645, 10.791], [3.029, 1.208, 6.818], [9.639, 10.287, 12.196], [5.92, 10.146, 12.165], [8.404, 3.78, 13.917], [1.703, 6.911, 14.437], [7.755, 9.486, 5.62], [6.931, 1.698, 5.396], [4.562, 4.729, 11.51], [2.058, 7.979, 11.441], [6.109, 5.636, 8.028], [7.339, 0.576, 7.756], [0.607, 4.246, 9.958], [2.779, 5.827, 8.634], [5.842, 5.8, 6.441], [6.678, 1.872, 8.523], [9.803, 2.257, 8.201], [6.895, 0.259, 6.198], [4.536, 8.962, 9.759], [8.036, 7.684, 15.064], [9.03, 6.911, 14.081], [10.271, 7.116, 8.413], [10.006, 3.238, 6.882], [1.334, 9.419, 11.096], [5.543, 5.717, 10.681], [5.298, 10.439, 6.2], [4.37, 5.168, 13.059], [6.652, 2.503, 11.591], [10.113, 4.796, 7.328], [2.876, 5.554, 7.034], [8.895, 7.682, 9.071], [7.128, 2.084, 10.068], [7.757, 3.299, 12.463], [5.019, 10.078, 10.828], [8.758, 8.943, 11.758], [1.159, 1.006, 12.861], [8.03, 8.326, 7.867], [3.077, 4.613, 10.879], [1.516, 6.285, 6.449], [5.154, 9.617, 13.496], [0.612, 0.289, 11.548], [4.183, 9.732, 8.366], [6.285, 1.174, 12.406], [0.881, 2.665, 6.233], [4.234, 6.1, 6.31], [9.218, 8.754, 10.218], [2.139, 7.762, 13.071], [3.435, 8.108, 10.594], [1.913, 5.316, 10.003], [3.01, 3.944, 6.84], [10.464, 6.344, 6.989], [6.355, 4.455, 5.626], [4.367, 0.51, 7.403], [9.718, 2.847, 14.218], [0.248, 1.434, 10.463], [6.294, 6.427, 9.443], [2.219, 2.569, 7.152], [7.271, 3.165, 6.04], [0.381, 2.668, 9.436], [5.686, 7.919, 9.337], [9.401, 7.14, 5.983], [5.075, 1.674, 8.306], [7.382, 3.614, 15.17], [9.218, 10.114, 22.176], [2.049, 7.439, 15.968], [9.396, 7.804, 17.211], [5.718, 8.651, 20.783], [9.372, 6.097, 18.379], [2.218, 0.874, 20.596], [2.219, 3.399, 20.784], [7.468, 0.908, 22.552], [7.257, 3.331, 17.098], [9.903, 5.048, 16.75], [7.521, 7.331, 18.916], [7.467, 7.532, 21.072], [3.966, 6.159, 22.544], [2.344, 5.43, 14.298], [0.485, 3.561, 17.418], [2.218, 10.116, 22.177], [3.969, 8.967, 22.604], [9.216, 0.868, 20.593], [5.766, 0.737, 18.52], [7.384, 2.087, 18.928], [0.447, 2.083, 18.98], [0.253, 10.175, 18.192], [6.423, 9.875, 15.55], [3.887, 3.13, 16.782], [3.968, 0.908, 22.547], [2.218, 8.649, 20.785], [5.932, 7.236, 16.848], [5.719, 6.125, 20.591], [2.169, 6.095, 18.534], [3.968, 2.284, 21.077], [9.218, 3.394, 20.788], [5.718, 4.868, 22.173], [7.465, 3.718, 22.602], [3.966, 7.535, 21.074], [10.089, 0.895, 14.109], [7.467, 8.966, 22.599], [0.634, 8.756, 16.691], [2.041, 2.057, 16.885], [0.469, 3.715, 22.602], [7.658, 4.922, 18.248], [5.719, 10.117, 22.176], [9.22, 8.646, 20.784], [0.465, 6.156, 22.552], [9.048, 0.773, 18.352], [5.676, 1.918, 16.862], [9.221, 6.118, 20.592], [2.005, 0.817, 18.462], [2.212, 6.123, 20.594], [3.969, 3.718, 22.602], [0.49, 4.813, 18.989], [7.487, 8.432, 16.975], [0.468, 7.529, 21.078], [8.108, 0.437, 14.144], [5.852, 6.114, 18.405], [3.956, 6.911, 18.922], [0.469, 8.965, 22.604], [7.467, 6.159, 22.544], [4.084, 9.481, 15.562], [2.218, 4.867, 22.176], [7.467, 2.281, 21.078], [0.703, 7.399, 18.809], [5.281, 4.356, 17.568], [0.468, 2.28, 21.076], [5.718, 3.401, 20.782], [2.531, 9.63, 17.361], [2.446, 4.528, 17.32], [4.791, 9.658, 17.848], [5.721, 0.875, 20.595], [9.218, 4.866, 22.176], [0.466, 0.906, 22.548], [9.18, 2.415, 17.138], [3.837, 9.527, 16.906], [5.227, 9.653, 14.839], [3.544, 4.777, 14.096], [8.493, 10.374, 16.408], [7.691, 10.474, 15.298], [3.889, 3.757, 14.933], [3.883, 1.815, 18.856], [7.408, 10.014, 18.532], [5.26, 3.289, 11.432], [0.425, 10.076, 15.3]]}, "structure_after_r2SCAN": {"cell_angstrom": [10.5, 10.5, 28.0], "elements": "O Si O O O O O O O O O O O Si Si Si O O Si Si O O O O Si Si O Si Si O Si O Si O O O O Si O Si Si O O O Si O O O O O Si O O O O O O O Si O Si O Si O O Si Si Si Si O O O O Hf O O O Hf O O O Hf O O Hf O O Hf Hf O O Hf O O O O Hf O O O O Hf Hf O Hf O Hf Hf O Hf O O O Hf O O Hf O O Hf O O O Hf Hf O Hf O O O O Hf Hf O O Hf O O O O O Hf O O B B B O B O O O O O", "tags": "1001100011101111001100100000111001101100011111010110100111100001110011001211212221112211222111111221212222212112122211212211211122122112211122211111111111", "positions_angstrom": [[7.286, 9.272, 11.868], [8.002, 7.991, 6.282], [7.133, 3.147, 7.653], [7.918, 6.551, 9.731], [8.922, 5.39, 13.516], [8.863, 3.274, 5.745], [6.727, 7.056, 5.895], [1.797, 2.548, 8.732], [9.311, 7.708, 12.469], [0.149, 7.106, 14.552], [1.44, 6.653, 10.799], [3.029, 1.208, 6.818], [9.712, 10.326, 12.169], [5.986, 10.193, 12.064], [8.542, 3.831, 13.721], [1.751, 6.825, 14.367], [7.755, 9.486, 5.62], [6.931, 1.698, 5.396], [4.57, 4.746, 11.446], [2.137, 7.985, 11.445], [6.109, 5.636, 8.028], [7.339, 0.576, 7.756], [0.606, 4.26, 9.951], [2.779, 5.827, 8.634], [5.842, 5.8, 6.441], [6.678, 1.872, 8.523], [9.803, 2.257, 8.201], [6.895, 0.259, 6.198], [4.592, 8.972, 9.729], [8.046, 7.691, 14.787], [9.125, 6.94, 13.897], [10.271, 7.116, 8.413], [10.006, 3.238, 6.882], [1.401, 9.422, 11.122], [5.542, 5.756, 10.652], [5.298, 10.439, 6.2], [4.321, 5.236, 12.967], [6.694, 2.529, 11.543], [10.113, 4.796, 7.328], [2.876, 5.554, 7.034], [8.895, 7.682, 9.071], [7.16, 2.07, 10.044], [7.882, 3.316, 12.297], [5.151, 10.132, 10.698], [8.84, 9.006, 11.685], [1.228, 1.033, 12.855], [8.03, 8.326, 7.867], [3.094, 4.554, 10.816], [1.516, 6.285, 6.449], [5.124, 9.585, 13.292], [0.694, 0.313, 11.542], [4.183, 9.732, 8.366], [6.275, 1.223, 12.372], [0.881, 2.665, 6.233], [4.234, 6.1, 6.31], [9.24, 8.83, 10.136], [2.235, 7.734, 13.074], [3.52, 8.146, 10.621], [1.926, 5.309, 9.993], [3.01, 3.944, 6.84], [10.464, 6.344, 6.989], [6.355, 4.455, 5.626], [4.367, 0.51, 7.403], [9.842, 2.91, 14.078], [0.295, 1.442, 10.459], [6.314, 6.439, 9.423], [2.219, 2.569, 7.152], [7.271, 3.165, 6.04], [0.382, 2.68, 9.431], [5.724, 7.929, 9.288], [9.401, 7.14, 5.983], [5.075, 1.674, 8.306], [7.441, 3.714, 14.901], [9.208, 10.054, 21.81], [2.093, 7.191, 15.97], [9.347, 7.73, 16.949], [5.708, 8.59, 20.416], [9.346, 6.001, 18.046], [2.208, 0.813, 20.23], [2.208, 3.339, 20.418], [7.458, 0.847, 22.186], [7.245, 3.275, 16.78], [9.865, 4.979, 16.395], [7.466, 7.256, 18.576], [7.457, 7.472, 20.706], [3.956, 6.098, 22.178], [2.253, 5.309, 14.156], [0.482, 3.497, 17.041], [2.208, 10.056, 21.811], [3.959, 8.906, 22.238], [9.206, 0.808, 20.227], [5.774, 0.661, 18.172], [7.384, 2.021, 18.574], [0.439, 2.029, 18.611], [0.244, 10.083, 17.94], [6.421, 9.843, 15.309], [3.881, 2.998, 16.481], [3.958, 0.848, 22.181], [2.208, 8.588, 20.419], [5.936, 7.12, 16.484], [5.708, 6.064, 20.225], [2.171, 6.072, 18.088], [3.958, 2.223, 20.711], [9.208, 3.334, 20.422], [5.708, 4.807, 21.807], [7.455, 3.658, 22.236], [3.956, 7.474, 20.708], [10.135, 0.925, 14.074], [7.457, 8.906, 22.233], [0.607, 8.631, 16.497], [2.009, 1.939, 16.508], [0.459, 3.655, 22.236], [7.641, 4.831, 17.967], [5.709, 10.057, 21.81], [9.209, 8.585, 20.418], [0.455, 6.096, 22.186], [9.054, 0.706, 18.03], [5.701, 1.829, 16.505], [9.211, 6.057, 20.225], [1.982, 0.744, 18.112], [2.202, 6.062, 20.228], [3.958, 3.657, 22.236], [0.478, 4.76, 18.601], [7.45, 8.361, 16.707], [0.457, 7.468, 20.712], [8.117, 0.573, 13.989], [5.822, 6.02, 18.051], [3.949, 6.834, 18.557], [0.458, 8.905, 22.238], [7.457, 6.099, 22.178], [4.088, 9.294, 15.337], [2.207, 4.806, 21.809], [7.457, 2.22, 20.712], [0.676, 7.339, 18.49], [5.286, 4.259, 17.208], [0.458, 2.22, 20.71], [5.708, 3.34, 20.416], [2.541, 9.506, 17.132], [2.472, 4.391, 17.047], [4.815, 9.535, 17.598], [5.71, 0.814, 20.229], [9.208, 4.805, 21.81], [0.456, 0.845, 22.182], [9.184, 2.304, 16.762], [3.842, 9.378, 16.68], [5.22, 9.568, 14.627], [3.477, 4.698, 13.911], [8.529, 10.27, 16.142], [7.693, 10.46, 15.069], [3.818, 3.6, 14.628], [3.873, 1.744, 18.467], [7.405, 9.954, 18.238], [5.316, 3.334, 11.4], [0.475, 10.011, 15.15]]}, "run_times": ["melt and quench of 2 cells with the learned potential PET-MAD, 64 runs (154 atoms): 2,157 to 5,452 s each on 4 vCPUs (AMD EPYC, Intel Xeon).", "r²SCAN relaxation, 128 runs (154 atoms): 102 to 802 s each on 16 vCPUs (AMD EPYC, Intel Xeon).", "HSE06 single point, 4 runs (154 atoms): 323 to 417 s each on 16 vCPUs (AMD EPYC)."]}